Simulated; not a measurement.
{"formula": "Ca5Cu2Rh2O12", "space_group": "P1", "property": "magnetic moments under pressure", "method": {"name": "r²SCAN, from cells of slightly less and more volume with the shape and atoms relaxed, at 0 K", "program": "dft", "known_error": "In our tests of r²SCAN on three strongly magnetic metals, the net moment's fall with pressure was within 12% of the measured one in two of them, but three times too small in YFe₂, and in 29 crystals whose d ln m/d ln V was 1 or more, another meta-GGA found no magnetic order in half, and typically differed by a factor of two in the rest."}, "notes": ["The remaining notes are on the crystal's structure and ground state.", "r²SCAN binds monovalent Cu in oxides too weakly against divalent Cu and the metal, by about 0.1 eV for each Cu atom in our test against measurement. So it makes Cu₂O unstable against CuO and Cu, though the real one is stable.", "Without a U, r²SCAN can turn an insulating oxide or halide with moments into a metal.", "r²SCAN can give a metal moments that are too large, or that the real one lacks, and can choose the wrong order."], "caution": "Some of these results are doubtful; see the notes after them.", "values": {"log_moment_slope_with_log_volume": null, "hydrostatic_bulk_modulus_GPa": 96.1}, "structure": {"cell": {"a": 6.328, "b": 6.463, "c": 6.501, "alpha": 93.01, "beta": 90.39, "gamma": 91.62}, "sites": [["Ca", "1a", 0, 0, 0], ["Ca", "1a", 0.1102, 0.8681, 0.5102], ["Ca", "1a", 0.4899, 0.2047, 0.8237], ["Ca", "1a", 0.6063, 0.7056, 0.6567], ["Ca", "1a", 0.864, 0.4727, 0.1423], ["Cu", "1a", 0.4859, 0.7628, 0.2113], ["Cu", "1a", 0.9949, 0.4079, 0.578], ["Rh", "1a", 0.2332, 0.5975, 0.8928], ["Rh", "1a", 0.7304, 0.0894, 0.3969], ["O", "1a", 0.0245, 0.2007, 0.3751], ["O", "1a", 0.1535, 0.3197, 0.9594], ["O", "1a", 0.1938, 0.7254, 0.1802], ["O", "1a", 0.2785, 0.4912, 0.6077], ["O", "1a", 0.3054, 0.8874, 0.8138], ["O", "1a", 0.4508, 0.9526, 0.4257], ["O", "1a", 0.5346, 0.5743, 0.9918], ["O", "1a", 0.6901, 0.1605, 0.1117], ["O", "1a", 0.7111, 0.3822, 0.5148], ["O", "1a", 0.7727, 0.7924, 0.2873], ["O", "1a", 0.8007, 0.0173, 0.6841], ["O", "1a", 0.9456, 0.6245, 0.7711]], "relaxed_in": "r²SCAN", "starting_structure": "a calculated one from the Materials Project"}, "ground_state": {"method": "r²SCAN", "program": "dft", "energy_above_hull_meV_per_atom": 97, "magnetic_order": "ferrimagnetic", "kind_of_order_is_decided_in_this_method": false}, "notes_on_the_results": {"notes": ["With 2% less and more volume (steps of 0.02 in ln V), and the shape and atoms relaxed, in the same magnetic order, the pressure changes by +1.99 and −1.85 GPa, which is a bulk modulus of 96.1 GPa. Each 1% of volume changes a by 0.25%, b by 0.28% and c by 0.47%, and the angles too.", "The integral of the spin density's size, which is 0.11 μB per atom, changes by +6.19% when squeezed and by −1.54% when stretched. Those make no single slope, as where the spin state changes. The squeezed side alone gives a d ln m/d ln V of −3.10 and the stretched side −0.77, and neither counts as a result.", "The remaining notes are on the crystal's structure and ground state.", "The magnetic order is undecided, since the lowest states are too close to rank with confidence.", "The ground state leaves out spin–orbit coupling, which is strong on Rh, and can change or remove the moments, and with them the order and any gap."]}, "run_times": {"this_property": ["r²SCAN relaxation in a fixed cell, 11 runs (21 atoms, 360 k-points, spin-polarised): from 5.7 min (7 steps) to 14 min (8 steps) on 16 vCPUs (Intel Xeon), summing to 1.8 h."]}}